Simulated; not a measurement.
{"formula": "V4MnRu5", "space_group": "P4/mmm", "property": "electric field gradients and quadrupole couplings", "method": {"name": "r²SCAN", "program": "dft", "known_error": "In our tests on 74 crystals, none a known magnet or with a U, 83 quadrupole couplings lay typically 10% from the measured ones, but small ones can be far off, and in four salts with nearly degenerate d orbitals Fe's Mössbauer splittings were mostly 1.6 to 3 times too large."}, "notes": ["The gradients are for atoms at rest. Vzz is the tensor's principal value of largest size. A coupling is the size of eQVzz/h, for the isotope's tabulated quadrupole moment Q (Stone, IAEA, INDC(NDS)-0833, 2021). A site's number counts its element's sites in the structure's order.", "The gradients are those of the magnetic state, whose order, uneven filling of the orbitals or slight distortion can give a site a gradient or an asymmetry that the structure's symmetry forbids. Where it makes a site's atoms differ, the largest is given. An NQR line leaves out the hyperfine field of that order, which would split it.", "The remaining notes are on the crystal's structure and ground state.", "r²SCAN can give a metal moments that are too large, or that the real one lacks, and can choose the wrong order."], "caution": "Some of these results are doubtful; see the notes after them.", "structure": {"cell": {"a": 2.998, "c": 15.02}, "sites": [["V", "2g", 0, 0, 0.1968], ["V", "2g", 0, 0, 0.3994], ["Mn", "1a", 0, 0, 0], ["Ru", "1d", 0.5, 0.5, 0.5], ["Ru", "2h", 0.5, 0.5, 0.1079], ["Ru", "2h", 0.5, 0.5, 0.3028]], "relaxed_in": "r²SCAN", "starting_structure": "a calculated one from the Alexandria database"}, "values": {"sites": {"V1": {"Vzz_1e21_V_per_m2": 0.81, "asymmetry": 0.0, "Vzz_axis": "along c", "isotope": "51V", "quadrupole_coupling_size_MHz": 1.02, "highest_NQR_line_MHz": 0.218}, "V2": {"Vzz_1e21_V_per_m2": 0.06, "asymmetry": 0.0, "Vzz_axis": "along c", "isotope": "51V", "quadrupole_coupling_size_MHz": 0.07, "highest_NQR_line_MHz": 0.015}, "Mn": {"Vzz_1e21_V_per_m2": 0.27, "asymmetry": 0.0, "isotope": "55Mn", "quadrupole_coupling_size_MHz": 2.17, "highest_NQR_line_MHz": 0.652}, "Ru1": {"Vzz_1e21_V_per_m2": -0.87, "asymmetry": 0.0, "isotope": "101Ru", "quadrupole_coupling_size_MHz": 9.64, "highest_NQR_line_MHz": 2.89}, "Ru2": {"Vzz_1e21_V_per_m2": -0.28, "asymmetry": 0.0, "isotope": "101Ru", "quadrupole_coupling_size_MHz": 3.15, "highest_NQR_line_MHz": 0.944}, "Ru3": {"Vzz_1e21_V_per_m2": -1.85, "asymmetry": 0.0, "isotope": "101Ru", "quadrupole_coupling_size_MHz": 20.6, "highest_NQR_line_MHz": 6.18}}}, "ground_state": {"method": "r²SCAN", "program": "dft", "energy_above_hull_meV_per_atom": 13, "magnetic_order": "ferromagnetic"}, "notes_on_the_results": {"notes": ["At V2, a coarser mesh of k-points changes the gradient by 47%.", "By Löwdin's projections, V1's d orbitals hold 3.80 electrons, and dxy + dx²−y² − (dxz + dyz)/2 − dz² is +0.05, with z along the axis of Vzz; V2's d orbitals hold 3.80 electrons, and dxy + dx²−y² − (dxz + dyz)/2 − dz² is −0.01, with z along the axis of Vzz. These counts move charge from anions to cations, so they compare only between sites with like neighbours, and to about 0.03 electron. A positive imbalance makes Vzz more positive, but uneven p orbitals, which aren't counted, often outweigh it.", "At Mn, Ru1, Ru2 and Ru3, a coarser mesh of k-points may change the gradient by up to a quarter, or by 0.04 × 10²¹ V/m² where it is small."]}, "run_times": {"this_property": ["r²SCAN single point with electric field gradients, 2 runs (10 atoms, spin-polarised): 54 s (1,350 k-points) and 59 s (2,888 k-points) on 16 vCPUs (AMD EPYC).", "r²SCAN single point (10 atoms, 1,152 k-points, spin-polarised): 52 s on 16 vCPUs (AMD EPYC).", "Together these used 44 vCPU-minutes."]}}